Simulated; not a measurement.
{"formula": "Cu2ZnSnS4", "space_group": "Pmn2_1", "property": "point defect", "of": {"defect": "Al on Zn's site"}, "method": {"name": "r²SCAN supercell at one k-point, searched from several starting structures in PBEsol, corrected for its size, and set against HSE06's band edges", "program": "VASP 6.6.1, with our DFT code for the band edges and the permittivity, and pydefect 0.10.1 for the correction", "known_error": "Twenty donors' levels were 0.15 eV from measured ones on average, but the seven deeper than 0.1 eV were 0.4 off and the worst 1.4; formation energies were 0.5 eV off for Schottky and Frenkel pairs, nearly all in halides, and a like calculation of neutral oxygen vacancies was 0.8 eV off."}, "notes": ["Charges from +1 to −1 were calculated, in a supercell of 64 atoms whose images lie 11.9 Å apart. There, at one mean-value k-point, away from Γ, VASP relaxed eight defect structures with PBEsol, and then, with r²SCAN, the best at each charge that the defect held. A relaxation stops, often at its first step in the second functional, once it is predicted to gain under 4 meV more in the first or 8 meV in the second, and that gain is counted. One that runs out of steps may have up to 50 meV left. The size correction (after Kumagai and Oba) uses a static permittivity of 9.9 to 11.2 by axis, from our DFT code's perturbation theory with r²SCAN. That functional gives this crystal a direct gap of only 0.39 eV, so the permittivity is a rough one, from a coarse k-mesh that avoids the points of high symmetry.", "Only the nearest neighbours are listed, so longer bonds may be left out.", "The remaining notes are on the crystal's structure and ground state.", "A real form can lie above another if it is made at high pressure or temperature. DFT can also misrank two forms, as r²SCAN puts rutile above anatase, and hcp Co above bcc.", "r²SCAN puts Cu's and Ag's filled d levels too high, so such a compound's gap is typically 0.6 to 1.1 eV too narrow, and can close."], "caution": "Some of these results are doubtful; see the notes after them.", "values": {"host_band_gap_eV": 1.22, "stable_charges": [1, 0], "further_charges_may_be_stable": true, "transition_levels": [{"charges": "+1/0", "above_valence_band_eV": null, "below_conduction_band_eV": null}], "formation_energy_with_fermi_level_at_valence_band_top_eV": {"+1": -0.16, "0": null}, "formation_energy_with_fermi_level_in_mid_gap_eV": 0.45, "growth_for_these_energies": {"favours_the_defect": "most", "chemical_potentials_from_elements_at_0_K_eV": {"Al": -2.21, "Zn": -1.13}, "in_equilibrium_with": ["the phases into which the crystal would decompose, in its place", "solid SnS from the Materials Project", "solid Cu₃SnS₄ from Alexandria", "solid CuAlS₂ from the Materials Project"]}}, "structure": {"cell": {"a": 7.607, "b": 6.615, "c": 6.304}, "sites": [["Cu", "4b", 0.2508, 0.1683, 0], ["Zn", "2a", 0, 0.3341, 0.4953], ["Sn", "2a", 0, 0.664, 0.9957], ["S", "2a", 0, 0.3177, 0.867], ["S", "2a", 0, 0.671, 0.383], ["S", "4b", 0.2432, 0.1554, 0.3628]], "relaxed_in": "r²SCAN", "starting_structure": "a calculated one from the Materials Project"}, "ground_state": {"method": "r²SCAN", "program": "our DFT code", "energy_above_hull_meV_per_atom": 10, "magnetic_order": "none"}, "notes_on_the_results": {"notes": ["Aligned by the mean electrostatic potential, HSE06's valence-band top lies 0.68 eV below r²SCAN's, and its conduction-band bottom 0.13 eV above r²SCAN's, whose gap is 0.41 eV with the supercell's settings. These values leave out spin–orbit coupling, which hardly changes the ground state's gap. Unless it is said below, a deep level stays put while those edges move, so its depth changes by that edge's shift.", "The level (+1/0) isn't settled: at a charge of 0, not every starting structure settled in the search for a distortion that traps its electron. It isn't known whether the defect can turn negative.", "At a charge of +1, it has 4 S at 2.30 Å, where Zn had 4 S at 2.35 Å.", "These energies put the crystal 10 meV per atom above its competing phases of other formulas, which is within the functional's error, so it is taken as level with them, which narrows the chemical potentials' range or fixes them.", "These further numbers aren't settled. By r²SCAN's own states, at +1, 0 and −1, (+1/0) lies 0.13 eV inside the conduction band. A carrier in a wide orbital is counted from its band edge there, and moves with it from r²SCAN to HSE06. The energy of so spread an electron depends on the cell. At its one k-point, the perfect crystal's lowest empty level lies 0.55 eV above the conduction-band bottom.", "These numbers aren't settled, and are only for information. With the Fermi level at the valence-band top, the formation energy came out at 1.04 eV or less at a charge of 0. A bound isn't a run's energy, but that of the next charge with a weakly bound carrier added.", "With the Fermi level at the valence-band top, the formation energy is 2.71 eV at a charge of −1. By these runs that charge is never stable, and in a larger cell the defect may not keep it.", "With the Fermi level less than 0.16 eV above the valence-band top its energy is below zero, so it would form until it had pushed the Fermi level back.", "The remaining notes are on the crystal's structure and ground state.", "Another structure of this formula, a measured one (COD 4328658) in space group I-4, lies 8 meV per atom below the crystal."]}, "run_times": {"this_property": ["Our DFT code, r²SCAN single point (16 atoms, 36 k-points): 27 s on 4 vCPUs (Intel Xeon).", "Our DFT code, HSE06 single point (16 atoms, 54 k-points): 2.9 min on 16 vCPUs (AMD EPYC).", "Our DFT code, r²SCAN single point with band energies (16 atoms, 64 k-points, bands at 4 k-points): 48 s on 4 vCPUs (Intel Xeon).", "Our DFT code, r²SCAN DFPT permittivity and Born charges with their ground state (16 atoms, 36 k-points): 5.3 min on 16 vCPUs (AMD EPYC).", "Our DFT code, r²SCAN DFPT Γ-point phonons with their ground state (16 atoms, 36 k-points): 75 min on 16 vCPUs (AMD EPYC).", "pydefect, finite-size charge corrections, 8 runs: 2 to 3 s each on 4 vCPUs (AMD EPYC), summing to 18 s.", "Its runs, timed or not, include those on the perfect crystal, and any on an element, but not those behind its hull of competing phases."]}}